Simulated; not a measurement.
{"material": "Re(0001) on MoN-ended MoN(11−20) (δ-MoN structure)", "family": "metal films on conducting carbides and nitrides", "design": {"metal": "Re(0001)", "substrate": "MoN(11-20):MoN"}, "interface": "Re(0001) on MoN-ended MoN(11−20) (δ-MoN structure)", "metal_structure": "hcp", "model": "A clean film on a clean face, at 0 K. It is strained to a common cell with at least six of its atoms to a layer, and never to a smaller one or a multiple of that, even where the two lattices match, so it usually meets the face at many different sites. The work of adhesion is the work to part them, or twice the metal's surface energy if that is less. The contact angle follows from it by the Young–Dupré equation.", "method": "r²SCAN+rVV10 with PAW at 450 eV, in the DFT code. The learned potential PET-MAD searched for the face's reconstruction and the film's placing, and DFT relaxed the lowest that it found, with the ceramic's lower half held and the film's outer layers rigid. There is no dipole correction. Each material's crystal and surface energy, and an insulator's band edges, were calculated once beforehand, and aren't among this design's timed runs.", "check_against_measurements": {"summary": "The work of adhesion was compared with published wetting, mostly read at second hand (Samsonov 1980, Xiao 1996, Nicholas 1998, Frage 2002, and others). Nearly all is of liquid drops, whose works were divided by 0.78, the median ratio of the liquids' measured tensions to the calculated surface energies. Only six pairs on these crystals were scored, too few for a verdict. Changes between Ag, Cu, Co and Ni on TiN were 0.89 J/m² off, against 1.68 for predicting none. The one change of substrate was 2.7 J/m² off, against a single doubtful angle for Co on ZrN, so the least change is supported only for a change of metal. On TiN and TiC, Ag, Cu, Co and Sn came out 0.5 to 1.2 J/m² too high. Pairs that reacted in the laboratory or were disputed were left out, though some are allowed here, such as Co on TiC. The angle was not scored, and the height is unchecked. Those six are all on the rock salt structure. Two that were found later, Cu on Mo₂C and Ag on Ti₂SnC, were missed by 0.1 and 0.2 J/m². The second was calculated to wet fully, so its value is just twice silver's surface energy. The other structures are unchecked, as are films of Sb, Bi and compounds.", "properties": {"work of adhesion": {"bar": "missed, with an error in a change of 1.30 J/m² where at most 0.45 was allowed, on 4 independent changes where 8 were needed", "least_change_taken_as_resolved": "1.5 J/m²"}}}, "known_limit": "The work to part is the strained film's, while the metal's surface energy is the unstrained one. The contact angle, the cap on the work of adhesion and any interface energy therefore mix the two, and may be biased where the strain changes the film's area by over 5%, as it does in this cell. The size of that bias wasn't calculated.", "warnings": ["This face's ending names its highest atoms, or an ionic crystal's highest cation, which needn't make up its whole outer plane."], "work_of_adhesion_J_per_m2": 4.38, "work_to_part_J_per_m2": 4.38, "work_to_part_before_sides_relax_J_per_m2": 5.39, "work_to_part_by_PET_MAD_J_per_m2": 3.95, "given_back_as_sides_relax_J_per_m2": {"film": 0.49, "ceramic": 0.52}, "contact_angle_degrees": 69, "metal_surface_energy_J_per_m2": 3.21, "ceramic_surface_energy_mean_of_both_faces_J_per_m2": 2.89, "first_layer_above_highest_ceramic_atom_angstrom": 1.99, "first_layer_to_nearest_ceramic_atom": {"Re–Mo": {"least_angstrom": 2.59, "mean_angstrom": 2.63, "film_atoms": 8, "film_atoms_near_the_least": 8, "near_means_within_angstrom": 0.35}, "Re–N": {"least_angstrom": 2.1, "mean_angstrom": 2.61, "film_atoms": 8, "film_atoms_near_the_least": 4, "near_means_within_angstrom": 0.35}}, "in_the_top_angstrom_of_a_cell_of_the_bare_face": "4 N and 4 Mo", "area_angstrom2": 55.8, "film_principal_strains": [0.0397, 0.0227], "angle_as_laid_between_film_shortest_in_plane_bond_and_face_shortest_repeat_degrees": 0.0, "k_mesh": [5, 3, 1], "crystals": ["MoN is indexed in P63mc, with a = 5.723 Å, c = 5.630 Å, as DFT relaxed it. It started from the Crystallography Open Database's entry 1532798, which PET-MAD relaxed first."], "structure_relaxed_by_PET_MAD": {"cell_angstrom": [[0.0, 5.63, 0.0], [-9.913, 0.0, 0.0], [0.0, 0.0, 27.954]], "elements": ["Mo", "Mo", "N", "N", "N", "N", "Mo", "Mo", "Mo", "N", "N", "N", "Mo", "Mo", "N", "Mo", "Mo", "Mo", "N", "N", "N", "N", "Mo", "Mo", "N", "N", "N", "Mo", "Mo", "Mo", "Mo", "N", "Mo", "Mo", "N", "N", "N", "N", "Mo", "Mo", "N", "N", "Mo", "N", "Mo", "Mo", "Mo", "N", "Re", "Re", "Re", "Re", "Re", "Re", "Re", "Re", "Re", "Re", "Re", "Re", "Re", "Re", "Re", "Re", "Re", "Re", "Re", "Re", "Re", "Re", "Re", "Re", "Re", "Re", "Re", "Re", "Re", "Re", "Re", "Re"], "positions_angstrom": [[-7.475, 2.851, 6.731], [-2.439, 0.038, 6.731], [-3.948, 1.352, 6.703], [-5.965, 4.166, 6.704], [-2.324, 4.293, 5.5], [-7.59, 1.477, 5.5], [-7.416, 0.028, 6.699], [-2.496, 2.845, 6.699], [-4.79, 2.734, 7.994], [-6.64, 1.51, 8.051], [-3.273, 4.325, 8.051], [-8.922, 4.244, 6.776], [-9.874, 0.001, 8.04], [-0.04, 2.817, 8.04], [-0.991, 1.43, 6.777], [-5.124, 5.549, 7.994], [-2.546, 2.806, 9.38], [-7.367, 5.621, 9.38], [-9.088, 1.361, 9.497], [-0.826, 4.176, 9.497], [-5.782, 4.176, 9.498], [-4.131, 1.361, 9.498], [-2.41, 5.621, 9.615], [-7.503, 2.806, 9.615], [-1.65, 1.525, 10.902], [-8.25, 4.328, 10.898], [-3.302, 4.136, 10.903], [-9.792, 2.823, 10.879], [-4.918, -0.03, 10.84], [-5.012, 2.791, 10.89], [-0.104, 5.638, 10.844], [-6.618, 1.333, 10.9], [-7.456, 2.818, 12.295], [-2.437, 0.0, 12.281], [-4.118, 1.402, 12.319], [-5.792, 4.211, 12.329], [-0.819, 4.169, 12.326], [-9.08, 1.381, 12.321], [-7.411, 5.625, 12.498], [-2.515, 2.818, 12.515], [-6.541, 1.465, 13.707], [-8.322, 4.181, 13.73], [-4.866, 2.833, 13.839], [-3.332, 4.342, 13.728], [0.026, -0.017, 13.64], [-9.965, 2.791, 13.882], [-4.992, 0.021, 13.626], [-1.615, 1.307, 13.726], [-6.24, 9.273, 16.0], [-6.273, 6.471, 15.746], [-3.634, 7.612, 15.968], [-1.306, 9.29, 15.971], [-3.679, 4.793, 15.764], [-1.316, 6.43, 15.765], [-8.628, 7.576, 15.996], [-8.604, 4.737, 15.759], [-7.015, 7.821, 18.082], [-7.075, 5.031, 18.023], [-4.614, 6.368, 18.005], [-2.056, 7.821, 18.079], [-4.54, 9.2, 18.011], [-2.124, 5.033, 18.035], [-9.567, 6.356, 18.024], [-9.506, 9.197, 18.012], [-6.226, 9.21, 20.229], [-6.226, 6.395, 20.229], [-3.748, 7.802, 20.229], [-1.269, 9.21, 20.229], [-3.748, 4.987, 20.229], [-1.269, 6.395, 20.229], [-8.704, 7.802, 20.229], [-8.704, 4.987, 20.229], [-7.052, 7.802, 22.454], [-7.052, 4.987, 22.454], [-4.574, 6.395, 22.454], [-2.095, 7.802, 22.454], [-4.574, 9.21, 22.454], [-2.095, 4.987, 22.454], [-9.53, 6.395, 22.454], [-9.53, 9.21, 22.454]]}, "structure_relaxed_by_DFT": {"cell_angstrom": [[0.0, 5.63, 0.0], [-9.913, 0.0, 0.0], [0.0, 0.0, 27.954]], "elements": ["Mo", "Mo", "N", "N", "N", "N", "Mo", "Mo", "Mo", "N", "N", "N", "Mo", "Mo", "N", "Mo", "Mo", "Mo", "N", "N", "N", "N", "Mo", "Mo", "N", "N", "N", "Mo", "Mo", "Mo", "Mo", "N", "Mo", "Mo", "N", "N", "N", "N", "Mo", "Mo", "N", "N", "Mo", "N", "Mo", "Mo", "Mo", "N", "Re", "Re", "Re", "Re", "Re", "Re", "Re", "Re", "Re", "Re", "Re", "Re", "Re", "Re", "Re", "Re", "Re", "Re", "Re", "Re", "Re", "Re", "Re", "Re", "Re", "Re", "Re", "Re", "Re", "Re", "Re", "Re"], "positions_angstrom": [[-7.475, 2.851, 6.731], [-2.439, 0.038, 6.731], [-3.948, 1.352, 6.703], [-5.965, 4.166, 6.704], [-2.324, 4.293, 5.5], [-7.59, 1.477, 5.5], [-7.416, 0.028, 6.699], [-2.496, 2.845, 6.699], [-4.79, 2.734, 7.994], [-6.64, 1.51, 8.051], [-3.273, 4.325, 8.051], [-8.922, 4.244, 6.776], [-9.874, 0.001, 8.04], [-0.04, 2.817, 8.04], [-0.991, 1.43, 6.777], [-5.124, 5.549, 7.994], [-2.546, 2.806, 9.38], [-7.367, 5.621, 9.38], [-9.088, 1.361, 9.497], [-0.826, 4.176, 9.497], [-5.782, 4.176, 9.498], [-4.131, 1.361, 9.498], [-2.41, 5.621, 9.615], [-7.503, 2.806, 9.615], [-1.642, 1.515, 10.894], [-8.253, 4.327, 10.903], [-3.316, 4.14, 10.922], [-9.813, 2.812, 10.865], [-4.929, -0.003, 10.863], [-5.007, 2.817, 10.901], [-0.078, 5.624, 10.857], [-6.621, 1.329, 10.925], [-7.462, 2.812, 12.239], [-2.445, -0.002, 12.239], [-4.104, 1.378, 12.308], [-5.796, 4.193, 12.331], [-0.827, 4.175, 12.309], [-9.084, 1.386, 12.319], [-7.429, 5.617, 12.527], [-2.525, 2.813, 12.474], [-6.523, 1.496, 13.679], [-8.327, 4.155, 13.719], [-4.819, 2.814, 13.786], [-3.327, 4.348, 13.715], [0.013, -0.03, 13.609], [-9.992, 2.782, 13.842], [-5.017, -0.008, 13.594], [-1.613, 1.32, 13.691], [-6.213, 9.304, 15.958], [-6.252, 6.51, 15.688], [-3.605, 7.68, 15.941], [-1.273, 9.364, 15.934], [-3.672, 4.864, 15.73], [-1.304, 6.491, 15.713], [-8.63, 7.63, 15.974], [-8.562, 4.805, 15.706], [-7.011, 7.856, 18.013], [-7.047, 5.07, 17.952], [-4.606, 6.445, 17.917], [-2.054, 7.873, 18.017], [-4.542, 9.273, 17.955], [-2.108, 5.072, 17.972], [-9.561, 6.418, 17.952], [-9.496, 9.259, 17.934], [-6.205, 9.26, 20.172], [-6.205, 6.445, 20.172], [-3.727, 7.852, 20.172], [-1.249, 9.26, 20.172], [-3.727, 5.037, 20.172], [-1.249, 6.445, 20.172], [-8.684, 7.852, 20.172], [-8.684, 5.037, 20.172], [-7.031, 7.852, 22.397], [-7.031, 5.037, 22.397], [-4.553, 6.445, 22.397], [-2.075, 7.852, 22.397], [-4.553, 9.26, 22.397], [-2.075, 5.037, 22.397], [-9.51, 6.445, 22.397], [-9.51, 9.26, 22.397]]}, "run_times": ["search of a film's placings with PET-MAD (80 atoms): 59 s on 16 vCPUs (Intel Xeon).", "r²SCAN+rVV10 relaxation of a slab, 5 runs (32 to 80 atoms): 18 to 455 s each on 16 vCPUs (AMD EPYC)."]}